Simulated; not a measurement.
{"formula": "Nb3Fe8Sn", "space_group": "P3m1", "property": "magnetic ground state among collinear orders", "method": {"name": "r²SCAN", "program": "dft", "known_error": "On metals of V to Ni other than oxides and halides in our tests, it told rightly whether a magnet has a net moment or is an antiferromagnet in 82 of 96, made strong magnets' net moments 14% too large on average, and gave moments to 13 of 22 that have no magnetic order. Its competing phases and elements may have used any of our builds. Put on one zero, their energies agreed within 0.13 meV per atom in nine of ten, but about one magnetic run in fifty ended in another state."}, "notes": ["The moments are spins alone, and a site's is that within a sphere whose radius is about 0.4 of its atom's shortest bond.", "A label such as Nb1 counts that element's sites, in the structure's order.", "The values with spin–orbit coupling rest on a further run, with no atom moved and the spins started along c. All the others leave it out.", "The polarisation is averaged over about 0.1 eV.", "Moments that are too large can reverse the polarisation's sign, as they do in iron.", "r²SCAN puts the magnetic metals Cr, Fe and Co too low in energy beside many of their compounds, so one that has been made can seem unstable, most of all where that element is among its competing phases.", "In our tests r²SCAN made most magnetic metals' net moments too large, a few by over half. A weak moment can be several times too large, and even a large one may not be real."], "caution": "Some of these results are doubtful; see the notes after them.", "structure": {"cell": {"a": 4.905, "c": 7.969}, "sites": [["Nb", "1a", 0, 0, 0], ["Nb", "1a", 0, 0, 0.3786], ["Nb", "1b", "1/3", "2/3", 0.4925], ["Fe", "1c", "2/3", "1/3", 0.4358], ["Fe", "1c", "2/3", "1/3", 0.9361], ["Fe", "3d", 0.4978, 0.5022, 0.1891], ["Fe", "3d", 0.8348, 0.1652, 0.6827], ["Sn", "1b", "1/3", "2/3", 0.8737]], "relaxed_in": "r²SCAN", "starting_structure": "a calculated one, made by putting other elements into a structure from the Materials Project or the Crystallography Open Database and relaxing it with the learned potential PET-OMat"}, "values": {"magnetic_order": "ferrimagnetic", "kind_of_order_is_decided_in_this_method": false, "net_moment_μB_per_formula_unit": 17.21, "magnetisation_T": 1.21, "site_moments_μB": {"Nb1": -0.75, "Nb2": -0.31, "Nb3": -0.5, "Fe1": 2.5, "Fe2": 2.59, "Fe3": 2.53, "Fe4": 2.56, "Sn": -0.03}, "spin_polarisation_at_fermi_level_percent": 30, "with_spin_orbit": {"sizes_of_spin_moments_μB": {"Nb": {"from": 0.32, "to": 0.75}, "Fe": 2.54}, "net_spin_moment_μB_per_formula_unit": 17.13}, "without_it_on_the_same_k_points": {"sizes_of_spin_moments_μB": {"Nb": {"from": 0.32, "to": 0.75}, "Fe": 2.54}, "net_spin_moment_μB_per_formula_unit": 17.15}, "list_of_orders": [{"order": "parallel spins on Fe1, Fe2, Fe3 and Fe4 with Nb1 opposed", "energy_meV_per_magnetic_atom": 0}, {"order": "spins opposed in none of the Fe1–Fe4 pairs at 2.43 Å, all of the Fe1–Fe3 pairs at 2.43 Å, none of the Fe2–Fe4 pairs at 2.47 Å and none of the Fe2–Fe3 pairs at 2.47 Å", "energy_meV_per_magnetic_atom": 6.1}, {"order": "spins opposed in all of the Fe1–Fe4 pairs at 2.43 Å, none of the Fe1–Fe3 pairs at 2.43 Å, none of the Fe2–Fe4 pairs at 2.47 Å and none of the Fe2–Fe3 pairs at 2.47 Å", "energy_meV_per_magnetic_atom": 40}]}, "ground_state": {"method": "r²SCAN", "program": "dft", "energy_above_hull_meV_per_atom": 53}, "notes_on_the_results": {"notes": ["By their coarse meshes of k-points, the list's energies can be several meV off.", "The magnetic order is undecided, since the lowest states are too close to rank with confidence. One of them has opposed spins and no net moment, and the values are for another.", "This is the lowest state found from 19 collinear starts. The list's distances and energies, per Fe, are from rougher runs with fewer k-points, on the structure relaxed from parallel spins. With the two compared states relaxed and with the full k-points, the best other state whose large spins aren't parallel lies 1.7 meV per Fe higher. The list leaves out further states, from +44 up."]}}